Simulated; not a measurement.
{"property": "XPS core-level shifts at a defect", "host": "silicon", "formula": "Si", "space_group": "Fd-3m", "defect": "Ge on a site of Si next to Ge on a site of Si", "symbol": "Ge_Si–Ge_Si(0)", "charge": 0, "series": ["Core-level shifts of Ge in silicon", "Core-level shifts of the host's atoms around a guest on a site of Si next to Ge on a site of Si in silicon"], "method": "Every value is calculated by DFT, and not measured, in the plane-wave PAW program VASP 6.6.1. The cell has 216 sites, on a lattice from r²SCAN in our DFT code, with one mean-value k-point, a cutoff of 410 eV, a finer grid for the density than usual and the PAW files Ge_d_GW and Si_GW. The start is the lowest state of this charge in an earlier search of many sites, shapes and spins, in r²SCAN and HSE06. Its relaxation is in the meta-GGA r²SCAN, as a closed shell. That state's bonds, charges and core levels are used to choose at most three atoms, within 5.5 Å of the defect. On that structure, r²SCAN, the screened hybrid HSE06 and the GGA PBEsol give each one's binding energy as the difference of two total energies (ΔSCF), without and with a whole core hole. Its electron leaves the cell, the valence electrons relax, and the atoms and the other core electrons are held. The hole has no spin, and there is no spin–orbit coupling. Such an energy holds a constant of the PAW file, so only its shift is given, from a reference in the same supercell. Our own code aligns each cell with the perfect one by its far atoms' core levels, and takes out the potential of a charged defect's images, as Kumagai and Oba's point charges (Phys. Rev. B 89, 195205) in the crystal's calculated static permittivity. The warm-ups start from neutral atoms' density, which in a charged cell draws a harmless warning from VASP's mixer (BRMIX).", "definitions": "A positive shift is to a higher binding energy. It's that between two peaks of one sample, with one Fermi level, in the limit of few defects. A defect that moves the Fermi level also moves all the peaks together, which isn't counted. A charged defect's own potential is counted, with no screening by free carriers or by a nearby defect of the other sign. The initial-state part is from the Kohn–Sham core level in the ground state, and the screening part is the rest, which is negative where the electrons screen the hole better than at the reference. The final state is the one that an SCF with a closed shell reached, and there are no satellites, widths or intensities. Few atoms lie beside a dilute defect, so a shift doesn't show that its peak could be seen. A small v is a vacancy.", "lab_check": "This method missed its lab check, whose mark was a mean miss of 25%. On 36 shifts of a host's atom with one or two known bonds changed, r²SCAN's mean miss was 0.63 eV, or 56% of the measured shifts' mean size (59% in HSE06 and 52% in PBEsol). Of the 34 that were measured at 0.3 eV or more, it gave 33 the right sign and 1 almost no shift, but it gave the smaller shift of Si–H in silicon the wrong sign. All are lines of O, C, Si, Ge or As, so no metal's line was checked, and none was measured at a lone defect in a bulk crystal. They are of the same bond at a surface, at an interface or in a film, where its strain, screening and charge differ. Our shift was too large in 13 of the 14 where our defect was charged (mostly O–H), and too small in 15 of the 22 where it was neutral. On 6 shifts between two forms of a guest, mostly in heavily doped or implanted samples, r²SCAN's mean miss was 2.55 eV (89%), with every sign right. Most of that miss is from two shifts in SiO₂ between forms of opposite charge, which it made about 2.5 times too large.", "known_error": "In our tests in r²SCAN, a cell about twice as large moved 35 shifts at 16 charged defects by a mean 0.02 eV (1.5% of their mean size) and at most 0.08, and 12 shifts at 6 neutral ones by a mean 0.04 eV (6%) and at most 0.15, at a deep defect in silicon. A cutoff of 600 eV with harder PAW files for the light elements moved 20 shifts by a mean 0.01 eV (0.7%). Like atoms' core levels in the perfect cells differ by up to 0.04 eV, and mostly by under 0.01, so a shift of under 0.1 eV means little. Searching 61 defects again, with three times the random moves, found a lower state at 7 of their 183 stable charges (4%).", "notes": ["With one k-point, atoms that should be alike beside a deep defect in silicon can differ in their places and shifts, and the most shifted of them is the one given. ", "In our tests on a few gas molecules, the frozen core of this PAW file for Si made Si 2p shifts about 10% larger than all-electron ΔSCF's in PySCF with bonds to F or Cl, and about 20% with bonds to O."], "lines": [{"line": "Ge 2p", "atom": "Ge1", "which": "the defect's own Ge", "neighbours_in_r²SCAN": "3 Si at 2.39 Å and 1 Ge at 2.43 Å", "against": "the line of Ge_Si(0) in the same crystal", "shift_eV": {"r²SCAN": 0.0, "HSE06": 0.0, "PBEsol": 0.0}, "agreement_between_methods": "The three methods agree that it's within 0.1 eV of zero. They span 0.00 eV.", "parts_in_r²SCAN_eV": {"initial_state": 0.01, "screening": -0.01}, "alignment_and_images_included_in_r²SCAN_eV": -0.01, "reference_sites_in_r²SCAN": [{"neighbours": "4 Si at 2.39 to 2.40 Å"}]}, {"line": "Si 2p", "atom": "Si8", "which": "the Si whose bonds the defect changes most, or one of several such, which is on or near a site of its own, 2.4 Å from the nearest part of the defect", "neighbours_in_r²SCAN": "3 Si at 2.35 Å and 1 Ge at 2.39 Å", "against": "the line of Si in the perfect crystal", "shift_eV": {"r²SCAN": 0.01, "HSE06": 0.0, "PBEsol": 0.01}, "agreement_between_methods": "The three methods agree that it's within 0.1 eV of zero. They span 0.01 eV.", "parts_in_r²SCAN_eV": {"initial_state": 0.04, "screening": -0.03}, "alignment_and_images_included_in_r²SCAN_eV": -0.02, "reference_sites_in_r²SCAN": [{"neighbours": "4 Si at 2.36 Å"}]}], "structure_in_r²SCAN": {"shape": "One Ge lies on a 4-fold site of Si, with 3 Si at 2.39 Å and 1 Ge at 2.43 Å. One Ge lies on a 4-fold site of Si, with 3 Si at 2.39 Å and 1 Ge at 2.43 Å. Those two atoms are 2.43 Å apart.", "largest_force_eV_per_Å": 0.02, "triplet_above_the_closed_shell_at_this_structure_and_k_point_eV": 1.09, "nearest_and_most_shifted_atoms": {"columns": "atom, x, y and z (Å from the defect's middle), and initial-state shift (eV; Ge 2p and Si 2p) from its own site in the perfect crystal, or for one of the defect's own atoms from its reference", "rows": ["Ge1 -0.703 0.703 0.703 +0.01", "Ge2 0.703 -0.702 -0.703 +0.01", "Si3 -2.069 2.069 -0.701 +0.04", "Si4 0.702 2.069 2.070 +0.04", "Si5 2.070 -2.070 0.702 +0.04", "Si6 -0.702 -2.069 -2.070 +0.04", "Si7 2.070 0.703 -2.070 +0.04", "Si8 -2.070 -0.703 2.070 +0.04", "Si9 -3.414 0.680 3.414 -0.01", "Si10 3.414 -0.680 -3.414 -0.01", "Si11 -0.680 3.414 3.414 -0.01", "Si12 -3.414 3.414 0.679 -0.01", "Si13 0.680 -3.414 -3.414 -0.01", "Si14 3.414 -3.414 -0.680 -0.01", "Si15 -3.410 -2.048 0.680 +0.00", "Si16 3.410 2.048 -0.681 +0.00"]}, "references": {"Ge_Si(0)": "One Ge lies on a 4-fold site of Si, with 4 Si at 2.39 to 2.40 Å."}, "primitive_cell_Å": ["0.0000 2.7221 -2.7221", "-2.7221 -2.7221 0.0000", "0.0000 2.7221 2.7221"], "supercell_matrix": [[-3, -6, -3], [-3, 0, 3], [-3, 0, -3]], "nearest_image_Å": 16.3}, "run_times": ["r²SCAN relaxation in VASP, with core levels and a triplet's single point, 2 runs (216 atoms): 1,026 to 1,030 s each on 16 vCPUs (AMD EPYC).", "r²SCAN relaxation of the perfect cell in VASP, with core levels (216 atoms): 643 s on 16 vCPUs (AMD EPYC).", "r²SCAN single point in VASP, and its Bader charges in critic2 (216 atoms): 1,472 s on 16 vCPUs (AMD EPYC).", "r²SCAN single points without a core hole and with each, in VASP, from a semilocal warm-up, 3 runs (216 atoms): 648 to 1,519 s each on 16 vCPUs (AMD EPYC, Intel Xeon).", "HSE06 single point without a core hole, in VASP, from a semilocal warm-up, 3 runs (216 atoms): 1,165 to 2,124 s each on 16 vCPUs (AMD EPYC, Intel Xeon).", "HSE06 single point with a core hole, in VASP, from a semilocal warm-up, 4 runs (216 atoms): 1,073 to 1,392 s each on 16 vCPUs (AMD EPYC, Intel Xeon).", "PBEsol single points without a core hole and with each, in VASP, from a semilocal warm-up, 3 runs (216 atoms): 422 to 522 s each on 16 vCPUs (AMD EPYC).", "PBEsol single point without a core hole, in VASP, from a semilocal warm-up (216 atoms): 143 s on 16 vCPUs (Intel Xeon)."]}